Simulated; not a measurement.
{"formula": "Mn5Si3", "space_group": "I4/mcm", "property": "relaxed structure and formation energy", "method": {"name": "r²SCAN", "program": "dft", "known_error": "On magnetic metals in our tests, it missed measured formation enthalpies by 0.08 eV per atom and volumes by 2% on average. Its competing phases and elements may have used any of our builds. Put on one zero, their energies agreed within 0.13 meV per atom in nine of ten, but about one magnetic run in fifty ended in another state."}, "notes": ["The hull is built from a list of measured and predicted phases of these elements, in the same method. Most of those were relaxed by a learned potential and then loosely by DFT, which in a few left the potential's cell as it was.", "In our tests the cohesive energies of 22 transition metals missed by 0.4 eV per atom on average, and a compound carries its elements' errors in proportion.", "The states at the Fermi level are averaged over about 0.1 eV.", "A label such as Mn1 counts that element's sites, in the structure's order.", "The formation energy is relative to antiferromagnetic δ-Mn (lower in r²SCAN than its usual form) and diamond Si.", "r²SCAN can give a metal moments that are too large, or that the real one lacks, and can choose the wrong order."], "structure": {"cell": {"a": 9.194, "c": 4.775}, "sites": [["Mn", "4b", 0, 0.5, 0.25], ["Mn", "16k", 0.0796, 0.2187, 0], ["Si", "4a", 0, 0, 0.25], ["Si", "8h", 0.1593, 0.6593, 0]], "relaxed_in": "r²SCAN", "before_relaxation": {"source": "a guess, made by putting other elements into another crystal's structure, and relaxing or resizing it with learned potentials", "space_group": "I4/mcm", "cell": {"a": 9.318, "c": 4.79}, "sites": [["Mn", "4b", 0, 0.5, 0.25], ["Mn", "16k", 0.0793, 0.2196, 0], ["Si", "4a", 0, 0, 0.25], ["Si", "8h", 0.1595, 0.6595, 0]]}}, "values": {"formation_energy_eV_per_atom": -0.317, "energy_above_hull_meV_per_atom": 61, "cohesive_energy_eV_per_atom": 4.09, "band_gap_eV": 0.0, "states_at_fermi_level_per_eV_per_atom": 0.47, "unenhanced_sommerfeld_coefficient_mJ_per_K2_per_mol_of_atoms": 1.1, "density_g_per_cm3": 5.91, "volume_Å3_per_atom": 12.61, "magnetic_order": "ferromagnetic", "kind_of_order_is_decided_in_this_method": true, "net_moment_μB_per_formula_unit": 13.95, "dimensions_of_bonding": 3, "is_polar": false, "nearest_neighbours_Å": {"Mn–Mn": 2.39, "Mn–Si": 2.39, "Si–Si": 2.39}, "neighbours": {"Mn1": "10 Mn (2 at 2.39 and 8 at 2.94 Å) and 4 Si at 2.39 Å", "Mn2": "6 Si at 2.45 to 2.74 Å and 9 Mn at 2.62 to 3.03 Å", "Si1": "2 Si at 2.39 Å and 8 Mn at 2.45 Å", "Si2": "10 Mn at 2.39 to 2.74 Å"}, "lowest_mixture_of_other_formulas": [{"formula": "Mn6Si5", "space_group": "Ibam", "share_of_atoms": 0.611, "formation_energy_eV_per_atom": -0.341, "structure_is_by_analogy": true}, {"formula": "Mn3Si", "space_group": "I4/mmm", "share_of_atoms": 0.389, "formation_energy_eV_per_atom": -0.283, "structure_is_from": "our own calculations"}], "energy_above_that_mixture_meV_per_atom": 1}, "measured": ["Measured on Mn5Si3 (P63/mcm): band gap 0 eV (metallic, no gap).", "Measured on Mn5Si3 (hexagonal, P63/mcm): density 6.02 g/cm³ (theoretical density).", "Measured on Mn5Si3 (P63/mcm): density 6.02 g/cm³ (X-ray).", "Measured on Mn5Si3 (P63/mcm): density 5.985 g/cm³ (X-ray).", "Measured on Mn5Si3 (P63/mcm): formation enthalpy -242 kJ/mol (298 K).", "Measured on Mn5Si3 (P63/mcm): formation enthalpy -200.9 kJ/mol (298 K).", "Measured on Mn5Si3 (D88, P63/mcm): formation enthalpy -48 kcal/mol (298 K).", "Measured on Mn5Si3 (P63/mcm): volume 12.38 Å³/atom (diffraction).", "Measured on Mn5Si3 (P63/mcm): volume 12.44 Å³/atom (diffraction)."], "notes_on_the_results": {"notes": ["DFT reaches this structure both by itself and after a learned potential has taken the relaxation's first steps. No distortion of lower symmetry was looked for, except any that an order of spins or orbitals brings, so the crystal may be unstable against one.", "The crystal lies 61 meV per atom above another structure of this formula, a measured one (COD 9016260) in space group P6_3/mcm. That structure has a formation energy of −0.378 eV per atom and 12.6 Å³ per atom, and is listed with 16 atoms in its primitive cell. On its own mesh of k-points, that structure's gap is zero in r²SCAN.", "The relaxed crystal is itself among the listed phases, one built by analogy with a form of Cr₅Si₃."]}, "run_times": {"relaxation_and_ground_state": ["The learned potential PET-OMat, first guess at the structure, which DFT may not use (16 atoms): 10 s on 4 vCPUs (AMD EPYC).", "r²SCAN single point, 5 runs (16 atoms): from 10 s (48 k-points, spin-polarised) to 20 s (180 k-points, spin-polarised, light settings) on 4 vCPUs (AMD EPYC), summing to 74 s.", "r²SCAN single point, 17 runs (spin-polarised): from 8 s (16 atoms, 256 k-points, light settings) to 23 s (32 atoms, 128 k-points, light settings) on 16 vCPUs (AMD EPYC), summing to 4.3 min.", "r²SCAN relaxation, 4 runs (spin-polarised): from 13 s (16 atoms, 81 k-points, 5 steps) to 43 s (32 atoms, 90 k-points, 9 steps) on 16 vCPUs (AMD EPYC), summing to 97 s.", "r²SCAN single point with band energies (16 atoms, 648 k-points, bands at 129 k-points, spin-polarised): 32 s on 16 vCPUs (AMD EPYC).", "Together these used 1.8 vCPU-hours."]}}